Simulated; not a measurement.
{"formula": "BiZnO3", "space_group": "R3", "property": "elastic stiffness", "method": {"name": "r²SCAN, from the stresses under strains of about 1% with the atoms relaxed, at 0 K", "program": "dft", "known_error": "In our tests of r²SCAN on semiconductors and insulators without moments, the bulk modulus was typically 6% from the measured one (167 crystals), and the shear modulus 4%, mostly too high (57)."}, "notes": ["The constants are the independent ones, in Voigt's notation, with x along a and y in the plane of a and b.", "The first three moduli are a polycrystal's, as Hill's means of Reuss's and Voigt's bounds, and they give the sound speeds and the Debye temperature. The hydrostatic bulk modulus is a single crystal's, in the limit of zero pressure. The minimum conductivity is Cahill's estimate of what vibrations alone would carry in the same solid fully disordered, at high temperature, and isn't the crystal's.", "An elastically stable crystal can still have unstable vibrations.", "The values leave out spin–orbit coupling.", "The remaining notes are on the crystal's structure and ground state.", "The gap of an oxide of Zn, Cd, In or tetravalent Sn in r²SCAN is often half the real one."], "caution": "Some of these results are doubtful; see the notes after them.", "structure": {"cell": {"a": 5.568, "c": 14.167}, "sites": [["Bi", "3a", 0, 0, 0], ["Bi", "3a", 0, 0, 0.2759], ["Zn", "3a", 0, 0, 0.4895], ["Zn", "3a", 0, 0, 0.771], ["O", "9b", 0.0138, 0.3126, 0.8756], ["O", "9b", 0.0292, 0.6181, 0.0458]], "relaxed_in": "r²SCAN", "starting_structure": "a calculated one from the Alexandria database"}, "values": {"bulk_modulus_GPa": 131, "shear_modulus_GPa": 34.3, "young_modulus_GPa": 94.7, "poisson_ratio": 0.38, "elastically_stable": true, "elastic_constants_GPa": {"C11": 213, "C12": 129, "C13": 82.9, "C33": 179, "C44": 32.1, "C14": 7.7, "C15": -20.2}, "density_g_per_cm3": 8.44, "hydrostatic_bulk_modulus_GPa": 129, "bulk_modulus_bounds_GPa": [129, 133], "shear_modulus_bounds_GPa": [26.9, 41.8], "universal_anisotropy_index": 2.8, "bulk_over_shear_modulus": 3.81, "young_moduli_along_x_y_z_GPa": [90.1, 90.1, 138], "linear_compressibilities_along_x_y_z_per_TPa": [2.03, 2.03, 3.72], "longitudinal_sound_speed_km_per_s": 4.57, "transverse_sound_speed_km_per_s": 2.02, "mean_sound_speed_km_per_s": 2.28, "debye_temperature_K": 291, "minimum_lattice_thermal_conductivity_W_per_m_K": 0.88}, "ground_state": {"method": "r²SCAN", "program": "dft", "energy_above_hull_meV_per_atom": 116, "magnetic_order": "none"}, "notes_on_the_results": {"notes": ["The crystal is so anisotropic that its polycrystal's shear modulus, and what follows from that, is only a rough guide.", "The remaining notes are on the crystal's structure and ground state.", "Another structure of this formula, one from the Materials Project in space group P2_1/c, lies 21 meV per atom below the crystal."]}, "run_times": {"this_property": ["r²SCAN relaxation in a fixed cell for the elastic constants, 5 runs (10 atoms, 432 k-points): from 8 s (2 steps) to 54 s (7 steps) on 16 vCPUs (AMD EPYC), summing to 3.5 min."]}}